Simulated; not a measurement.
{"film": "amorphous In–W–Zn oxide (In:W:Zn = 3:1:2)", "defect": "one added H", "series": "Added H atoms in amorphous In–W–Zn oxide (In:W:Zn = 3:1:2), from site to site", "method": "Plane-wave PAW DFT in our DFT code, at the one k-point (¼, ¼, ¼) and at the film's own fixed lattice. r²SCAN found the structures, with the middle of a smooth cutoff at 330 eV in the searches and then at 540 eV. HSE06, DD-PBE0 and HISS are single points at those structures, at 510 eV. DD-PBE0 has 1/ε∞ = 0.254 of exact exchange, by the film's calculated ε∞, and HISS is a double range-separated hybrid. An even number of electrons was relaxed without spin, and then tested for a lower magnetic state in r²SCAN, but in the hybrids' single points only at saddles with a narrow gap, and where W has about a fifth or more of r²SCAN's highest filled level. \"HSE06, relaxed\" is no single point, but has each structure converged again in HSE06. At each charge DFT relaxed starting structures about the site, and for a full shell that stayed there a learned potential proposed more. The lowest form at the site was taken, which needn't be the lowest in the cell. Where hops were searched, it then settled, step by step, into any lower minimum that it reaches with its electrons kept, either over less than 0.2 eV or, if that minimum is no hop away, by a way no higher than its lowest hop. Values are for the settled form unless they say otherwise. No search was made for single electrons on one or two W ions, which r²SCAN may not hold. H was searched throughout one sphere, of radius 3.5 Å about an O, so its forms lie at different places. At +1 it's a hydroxyl. At −1 it was searched as H⁻ on metal, and separately as a hydroxyl beside two electrons that metals trap within 4.2 Å of the H, and a level takes the lower of those in each method unless it says otherwise. That second search mostly began by drawing two metals together as the O between them made way, or by making room for a lone pair on any Sn, Sb or Ge. It had no learned potential, hops or settling, so how fast its form arises is unknown, and charge 0 wasn't started from it. A hop moves an O or H by over 1.5 Å to another site, or changes what an H is bonded to. It keeps any trapped electrons at every minimum and saddle on its way, and in r²SCAN has a barrier back of at least 0.15 eV. Its barrier is r²SCAN's highest saddle over the start, with no zero-point energy or correction for images. Where it has several, those within 0.1 eV of that one were tested too, and some lower ones, as where its prefactor is large. Its rate adds the waiting time over any of them that lengthens the wait by a quarter or more in some method. An untested one may still be the slowest. A rate is along that one way, and counts no time in any minimum but the start. A hop's end may fall further. A single hop may be undone, so these aren't the activation energies of diffusion. Climbing-image nudged elastic bands (NEBs) ran towards the likeliest neighbouring minima. A saddle was sought at each hump, and any that converged was relaxed down both sides, until saddles, or NEBs with no hump, joined the two ends, or a few rounds had run. The lowest hops found are given, with each sort of end in turn. Rates are from harmonic transition-state theory with quantum modes and no thermal expansion, times Skodje and Truhlar's tunnelling factor for a parabolic barrier. A prefactor is one saddle's rate divided by exp(−barrier/kT), so it includes the zero-point energy, which the barrier leaves out. Every method's rate has r²SCAN's prefactor, in which any other mode within 15 cm⁻¹ of zero counts as 15. The modes are the whole cell's, at the lower cutoff. Structures and charges are r²SCAN's. A metal counts as bonded to O and to H within 2.65 and 2.45 Å for In, 2.55 and 2.25 Å for W and 2.5 and 2.25 Å for Zn. A bond to O is broken or made if it passes that by 0.15 Å on both sides. Coordinates are in Å from the O, the vacant site, the H or the middle of two H.", "film's_making": "The film is modelled by 6 cubic and periodic cells of 155 atoms, with no surface and no hydrogen of their own. They're fully oxidised (In at +3, W at +6, Zn at +2), so no cation dopes them, and they have no carriers. A learned potential cooled each from a melt, at 30 K/ps from 1,900 to 700 K, at no pressure. Its cations began mixed at random, and cells so small can't show whether they would separate. r²SCAN relaxed the cells to zero pressure, though a cube keeps a shear stress, mostly of 1 to 2 GPa, and aged them: it put a vacancy (neutral, and +2) or a proton at each O, or a hydride beside each metal atom, relaxed, undid that and relaxed again, and kept forms that were over 0.04 eV lower with no O–O or metal–metal bond. A wider search can still find lower ones. A sputtered or ALD film isn't made so, and its structure may differ.", "known_errors": "A random sample of defects was repeated, across some tens of amorphous oxides of In or Sn with various other cations. At the same structures, 55 r²SCAN barriers differed in VASP by 0.04 eV (root mean square; 5% of their mean). Against the RPA at the same structures, 227 barriers differed by 14% of their mean in r²SCAN, 8% in HSE06, 7% in DD-PBE0 and 18% in HISS (root mean squares). On average r²SCAN's were 7% lower, and HISS's 7% higher. The following tests are of the same methods in amorphous In–Ga–Zn oxides, and not in this film. At 34 sites r²SCAN's search was repeated with twice the effort and another seed. Of their 50 lowest barriers, 37 stayed within 0.05 eV. The rest moved by a median of 24%, and three several-fold, mostly as the defect began in another form. At the full cutoff and with opposite finite differences, 12 hops' r²SCAN prefactors moved by 0.08 of a decade (root mean square; 20%), but the harmonic approximation itself wasn't tested. Converged again in cells eight times as large, in r²SCAN at the lower cutoff, 61 barriers moved by 0.10 eV (root mean square; 12% of their mean), and most where the defect rearranges the film widely. Nine more had saddles whose filled level lay over r²SCAN's conduction edge or within 0.3 eV of it, and at least four of those ionised. Even with their electrons kept at the defect, the nine fell by 25% on average (17% in HSE06 at those structures), and two by over 75%. ", "lab_check": "Nothing that this method gives for defects in this film has been checked against measurements. Against six measured amorphous oxides with Sn or Mg, HSE06's gaps were on average 31% too narrow, and HISS's and DD-PBE0's 12 and 15% off (root mean squares). What follows is of the same method in oxides of In, Ga and Zn alone. We found no measurement of single hops in a film, or of H⁻'s, so only H⁺'s long-range diffusion was tested. For H⁺ in crystalline In₂O₃, HSE06's diffusivity at 450 °C was 6 times the measured one, within our bar of 30 times, but its activation energy was 44% (0.21 eV) too high, which misses our bar of 25%. In amorphous InGaZnO₄, HSE06's diffusivity (a geometric mean of eight cells) was off from four measured ones by a factor of 12 (from the logarithms' root mean square), within the bar of 30, being about 12 times too low at 100 °C and 19 times too high at 400. Its activation energy was 54% (0.44 eV) over the slope through those four, which misses the bar of 25%, and the other methods' were 46 to 68% over. The search was widened after the first comparison, in which HSE06 had a factor of 14 and 61%. The four are from one study, by way of a later paper's figure, of films rich in H whose ratio we took to be 1:1:1, and don't lie on one line: deuterium's slope up to 200 °C is 0.89 eV, and H's from 300 °C is 1.29. In crystalline ZnO, where we set no bar as measured slopes disagree, HSE06's diffusivity at 300 °C was about 85 times two measured ones, which traps may lower. Models of films' anneals and transistors' drift that were built on like calculations have missed their tests against measurements.", "cell": {"atoms": "In30 W10 Zn20 O95", "side_Å": 12.64, "film's_density_g/cm³": 6.67}, "site": "cell 2, site 117, an O that was chosen at random, apart from its cell's others", "charges": [{"charge": "+1", "start": {"hydrogen_is": "a hydroxyl", "hydrogen": [{"nearest_O_Å": 0.978, "next_O_Å": 2.05, "between_those_O_Å": 3.03, "nearest_O's_metals": "In at 2.13 Å (5 O), Zn at 2.14 Å (5 O), Zn at 2.39 Å (4 O)", "Bader_charge_e": 0.58}]}, "search": "18 relaxations at neighbouring places, 47 NEBs and 54 saddles", "hops": [{"hop": "the proton moves to another O", "saddles_on_the_way": 2, "at_the_highest": "a rearrangement on the way", "H_moves_Å": [0.8], "film's_change": {"furthest_move": "Zn by 1.86 Å", "move_over_0.5_Å": "3 Zn, 1 In and 2 O", "bonds_broken": "3 In–O and 4 Zn–O", "bonds_made": "4 In–O and 2 Zn–O"}, "saddle": {"its_unstable_mode_moves_most": "Zn", "hydrogen": [{"nearest_O_Å": 0.975, "next_O_Å": 2.1, "between_those_O_Å": 3.08, "nearest_O's_metals": "In at 2.13 Å (5 O), Zn at 2.14 Å (4 O)", "Bader_charge_e": 0.56}], "moving_O's_metals": "W at 1.89 Å (6 O), In at 2.09 Å (6 O), Zn at 2.45 Å (5 O), Zn at 2.49 Å (5 O)", "atoms_within_3.5_Å_of_the_moving_O_xyz": "O 0.00 0.00 0.00; W -1.05 -1.40 0.73; In 1.75 0.90 0.71; Zn -1.42 0.39 -1.95; Zn -1.65 1.75 0.67; O -1.52 -1.56 -1.31; O -2.50 -0.05 0.76; O 0.30 -2.58 0.61; O 0.02 2.31 1.44; O -0.73 -0.95 2.55; O 1.50 2.34 -0.89; O -1.63 2.15 -1.32; O 1.80 -1.84 -1.73; O 1.59 0.31 2.72; Zn -0.17 1.17 3.01; O 3.40 -0.38 0.23; In 0.09 -2.02 -2.83", "imaginary_wavenumber_cm⁻¹": 36}, "end": {"hydrogen_is": "a hydroxyl", "hydrogen": [{"nearest_O_Å": 1.026, "next_O_Å": 1.53, "between_those_O_Å": 2.54, "nearest_O's_metals": "Zn at 2.06 Å (5 O), In at 2.10 Å (5 O), In at 2.40 Å (6 O)", "Bader_charge_e": 0.62}]}, "end_over_the_start_eV": {"r²SCAN": 0.12, "HSE06": 0.12, "DD-PBE0": 0.12, "HISS": 0.18, "HSE06, relaxed": 0.11}, "barrier_eV": {"r²SCAN": 0.28, "HSE06": 0.28, "DD-PBE0": 0.28, "HISS": 0.36}, "barrier's_range_across_methods": {"eV": 0.08, "percent_of_their_mean": 27}, "zero-point_change_eV": -0.01, "rates": {"100 °C": {"prefactor_THz": 4.0, "log10_of_the_rate_per_second": {"r²SCAN": 8.9, "HSE06": 8.9, "DD-PBE0": 8.9, "HISS": 7.8}, "range_in_decades": 1.1, "H's_rate_over_D's": 1.0}, "250 °C": {"prefactor_THz": 4.0, "log10_of_the_rate_per_second": {"r²SCAN": 9.9, "HSE06": 9.9, "DD-PBE0": 9.9, "HISS": 9.2}, "range_in_decades": 0.8, "H's_rate_over_D's": 1.0}, "400 °C": {"prefactor_THz": 4.1, "log10_of_the_rate_per_second": {"r²SCAN": 10.5, "HSE06": 10.5, "DD-PBE0": 10.5, "HISS": 9.9}, "range_in_decades": 0.6, "H's_rate_over_D's": 1.0}}, "notes": ["At the saddle, a run in relaxed HSE06 failed."]}, {"hop": "the proton moves to another O", "saddles_on_the_way": 2, "H_moves_Å": [3.12], "film's_change": {"furthest_move": "O by 0.56 Å", "move_over_0.5_Å": "1 O", "bonds_broken": "2 Zn–O", "bonds_made": "1 Zn–O"}, "saddle": {"its_unstable_mode_moves_most": "H", "hydrogen": [{"nearest_O_Å": 1.186, "next_O_Å": 1.28, "between_those_O_Å": 2.47, "nearest_O's_metals": "Zn at 1.97 Å (4 O), W at 2.22 Å (5 O), In at 2.26 Å (5 O)", "Bader_charge_e": 0.61}], "atoms_within_3.5_Å_of_the_moving_H_xyz": "H 0.00 0.00 0.00; O 0.07 -1.03 -0.59; O -0.04 1.15 0.57; Zn 1.22 0.13 2.03; O 2.39 0.39 0.46; Zn -1.54 -1.13 -1.72; In -2.08 1.52 0.55; In 1.83 2.10 -0.44; In 1.19 -0.60 -2.50; O 1.51 -1.97 1.58; O -2.78 0.29 -1.01; W 1.15 -2.86 0.05; O 1.64 1.41 -2.49; O -2.66 0.35 2.19; O 1.68 -2.50 -1.75", "imaginary_wavenumber_cm⁻¹": 811}, "end": {"hydrogen_is": "a hydroxyl", "hydrogen": [{"nearest_O_Å": 0.971, "next_O_Å": 2.14, "between_those_O_Å": 2.94, "nearest_O's_metals": "Zn at 2.04 Å (4 O), In at 2.26 Å (5 O), W at 2.37 Å (5 O)", "Bader_charge_e": 0.59}]}, "end_over_the_start_eV": {"r²SCAN": -0.13, "HSE06": -0.15, "DD-PBE0": -0.16, "HISS": -0.17, "HSE06, relaxed": -0.16}, "barrier_eV": {"r²SCAN": 0.55, "HSE06": 0.63, "DD-PBE0": 0.64, "HISS": 0.84, "HSE06, relaxed": 0.63}, "barrier's_range_across_methods": {"eV": 0.29, "percent_of_their_mean": 44}, "zero-point_change_eV": -0.15, "rates": {"100 °C": {"prefactor_THz": 730.0, "log10_of_the_rate_per_second": {"r²SCAN": 7.4, "HSE06": 6.4, "DD-PBE0": 6.2, "HISS": 3.5, "HSE06, relaxed": 6.4}, "range_in_decades": 3.9, "H's_rate_over_D's": 4.5}, "250 °C": {"prefactor_THz": 190.0, "log10_of_the_rate_per_second": {"r²SCAN": 8.9, "HSE06": 8.2, "DD-PBE0": 8.1, "HISS": 6.2, "HSE06, relaxed": 8.3}, "range_in_decades": 2.8, "H's_rate_over_D's": 2.9}, "400 °C": {"prefactor_THz": 99.0, "log10_of_the_rate_per_second": {"r²SCAN": 9.8, "HSE06": 9.3, "DD-PBE0": 9.2, "HISS": 7.7, "HSE06, relaxed": 9.3}, "range_in_decades": 2.1, "H's_rate_over_D's": 2.3}}}, {"hop": "the proton moves to another O", "saddles_on_the_way": 3, "H_moves_Å": [1.68], "film's_change": {"furthest_move": "Zn by 1.76 Å", "move_over_0.5_Å": "3 Zn and 3 O", "bonds_broken": "2 In–O and 5 Zn–O", "bonds_made": "3 In–O and 5 Zn–O"}, "saddle": {"its_unstable_mode_moves_most": "H", "hydrogen": [{"nearest_O_Å": 1.222, "next_O_Å": 1.27, "between_those_O_Å": 2.49, "nearest_O's_metals": "Zn at 2.05 Å (4 O), W at 2.17 Å (6 O), W at 2.35 Å (6 O)", "Bader_charge_e": 0.61}], "atoms_within_3.5_Å_of_the_moving_H_xyz": "H 0.00 0.00 0.00; O 0.52 0.86 0.69; O -0.60 -0.81 -0.77; Zn -1.31 1.65 1.14; In 1.25 -0.42 -2.40; Zn -0.12 -2.74 -0.62; O 2.52 0.82 -1.16; W 2.18 2.13 0.08; Zn 1.19 -2.10 2.04; In -2.75 -0.99 -1.21; O 0.09 1.19 -2.99; O -0.67 -2.61 1.82; O -1.95 2.59 -0.40; W 1.39 1.22 2.84; O 1.45 -2.42 -1.91; O 1.20 -0.57 3.19; O -0.37 1.76 2.99", "imaginary_wavenumber_cm⁻¹": 1152}, "end": {"hydrogen_is": "a hydroxyl", "hydrogen": [{"nearest_O_Å": 0.992, "next_O_Å": 1.81, "between_those_O_Å": 2.77, "nearest_O's_metals": "Zn at 2.06 Å (4 O), W at 2.22 Å (6 O), W at 2.34 Å (6 O)", "Bader_charge_e": 0.62}]}, "end_over_the_start_eV": {"r²SCAN": 0.36, "HSE06": 0.42, "DD-PBE0": 0.42, "HISS": 0.58, "HSE06, relaxed": 0.42}, "barrier_eV": {"r²SCAN": 0.56, "HSE06": 0.67, "DD-PBE0": 0.68, "HISS": 0.93, "HSE06, relaxed": 0.66}, "barrier's_range_across_methods": {"eV": 0.37, "percent_of_their_mean": 53}, "zero-point_change_eV": -0.16, "other_saddles_that_slow_it": [{"over_r²SCAN's_highest_eV": {"r²SCAN": -0.24, "HSE06": -0.35, "DD-PBE0": -0.36, "HISS": -0.5}, "imaginary_wavenumber_cm⁻¹": 243, "zero-point_change_eV": -0.03, "prefactor_THz": {"100 °C": 13.0, "250 °C": 12.0, "400 °C": 12.0}}, {"over_r²SCAN's_highest_eV": {"r²SCAN": -0.28, "HSE06": -0.39, "DD-PBE0": -0.4, "HISS": -0.56}, "imaginary_wavenumber_cm⁻¹": 36, "zero-point_change_eV": -0.01, "prefactor_THz": {"100 °C": 4.0, "250 °C": 4.0, "400 °C": 4.1}}], "rates": {"100 °C": {"prefactor_THz": 1800.0, "log10_of_the_rate_per_second": {"r²SCAN": 7.7, "HSE06": 6.2, "DD-PBE0": 6.1, "HISS": 2.7, "HSE06, relaxed": 6.4}, "range_in_decades": 4.9, "H's_rate_over_D's": 2.8}, "250 °C": {"prefactor_THz": 530.0, "log10_of_the_rate_per_second": {"r²SCAN": 9.2, "HSE06": 8.2, "DD-PBE0": 8.2, "HISS": 5.8, "HSE06, relaxed": 8.4}, "range_in_decades": 3.4, "H's_rate_over_D's": 2.0}, "400 °C": {"prefactor_THz": 280.0, "log10_of_the_rate_per_second": {"r²SCAN": 10.0, "HSE06": 9.4, "DD-PBE0": 9.3, "HISS": 7.5, "HSE06, relaxed": 9.5}, "range_in_decades": 2.5, "H's_rate_over_D's": 1.6}}, "notes": ["Its rates, and H's over D's (in r²SCAN), count the other saddles given too, while the barrier and the prefactor beside them are those of r²SCAN's highest alone. A height over it is from single points at both saddles, as the search left them, with spin tested only at a narrow gap. Relaxed HSE06 takes HSE06's."]}]}, {"charge": "−1", "start": {"hydrogen_is": "H on metal", "hydrogen": [{"nearest_O_Å": 2.549, "its_metals": "Zn at 1.69 Å (3 O), In at 2.13 Å (5 O)", "Bader_charge_e": -0.43}]}, "search": "22 relaxations at neighbouring places, 14 NEBs and 14 saddles", "ionising": "It can give electrons to the conduction band, as it becomes a hydroxyl. In r²SCAN the lowest such way found has its top 1.09 eV over the start. That is only an upper bound, and has no rate, since the band lies well over its true edge at this k-point.", "hops": [{"hop": "H moves among the metals", "saddles_on_the_way": 2, "H_moves_Å": [3.08], "film's_change": {"furthest_move": "O by 1.21 Å", "move_over_0.5_Å": "4 O and 3 Zn", "bonds_broken": "1 Zn–O", "bonds_made": "1 In–O and 3 Zn–O"}, "saddle": {"its_unstable_mode_moves_most": "O", "hydrogen": [{"nearest_O_Å": 2.417, "its_metals": "Zn at 1.62 Å (3 O), In at 2.18 Å (5 O)", "Bader_charge_e": -0.44}], "moving_O's_metals": "Zn at 1.90 Å (4 O), Zn at 2.00 Å (3 O), In at 2.06 Å (5 O)", "atoms_within_3.5_Å_of_the_moving_O_xyz": "O 0.00 0.00 0.00; Zn 0.11 1.68 0.88; Zn 0.88 -1.79 -0.09; In -1.64 -0.70 -1.03; H -0.29 -2.41 -1.01; In -1.31 -1.02 2.32; O 0.66 -1.98 1.99; O 2.15 1.62 1.14; O -2.22 -1.82 0.69; O -1.28 1.23 2.37; O -0.56 3.05 -0.32; O -1.80 1.03 -2.47; O 2.39 -1.68 -1.40; Zn -0.38 2.45 -2.35", "imaginary_wavenumber_cm⁻¹": 79}, "end": {"hydrogen_is": "H on metal", "hydrogen": [{"nearest_O_Å": 2.433, "its_metals": "Zn at 1.74 Å (3 O), In at 1.90 Å (5 O)", "Bader_charge_e": -0.44}]}, "end_over_the_start_eV": {"r²SCAN": 0.47, "HSE06": 0.31, "DD-PBE0": 0.32, "HISS": 0.26, "HSE06, relaxed": 0.33}, "barrier_eV": {"r²SCAN": 0.88, "HSE06": 0.8, "DD-PBE0": 0.8, "HISS": 0.83, "HSE06, relaxed": 0.81}, "barrier's_range_across_methods": {"eV": 0.08, "percent_of_their_mean": 10}, "zero-point_change_eV": 0.01, "rates": {"100 °C": {"prefactor_THz": 20.0, "log10_of_the_rate_per_second": {"r²SCAN": 1.5, "HSE06": 2.6, "DD-PBE0": 2.5, "HISS": 2.1, "HSE06, relaxed": 2.4}, "range_in_decades": 1.1, "H's_rate_over_D's": 0.8}, "250 °C": {"prefactor_THz": 26.0, "log10_of_the_rate_per_second": {"r²SCAN": 5.0, "HSE06": 5.7, "DD-PBE0": 5.7, "HISS": 5.4, "HSE06, relaxed": 5.6}, "range_in_decades": 0.8, "H's_rate_over_D's": 0.9}, "400 °C": {"prefactor_THz": 29.0, "log10_of_the_rate_per_second": {"r²SCAN": 6.9, "HSE06": 7.5, "DD-PBE0": 7.5, "HISS": 7.3, "HSE06, relaxed": 7.4}, "range_in_decades": 0.6, "H's_rate_over_D's": 0.9}}}, {"hop": "H moves among the metals", "saddles_on_the_way": 1, "H_moves_Å": [3.41], "film's_change": {"furthest_move": "O by 1.71 Å", "move_over_0.5_Å": "6 O and 1 In", "bonds_broken": "3 In–O", "bonds_made": "2 In–O and 2 Zn–O"}, "saddle": {"its_unstable_mode_moves_most": "O", "hydrogen": [{"nearest_O_Å": 2.316, "its_metals": "In at 1.70 Å (4 O), Zn at 1.89 Å (3 O)", "Bader_charge_e": -0.34}], "moving_O's_metals": "Zn at 1.83 Å (3 O), In at 2.02 Å (5 O)", "atoms_within_3.5_Å_of_the_moving_O_xyz": "O 0.00 0.00 0.00; Zn -1.36 -0.03 1.23; In 0.59 -1.26 -1.46; H -0.94 -1.87 1.28; O -1.21 -0.66 -2.49; O 2.37 0.52 -1.65; O 0.09 2.63 -1.59; Zn -2.75 -0.92 -1.18; In 0.44 -2.85 1.45; O 0.64 2.87 1.39; O 1.43 -2.91 -0.41; O -1.69 2.77 0.53; O -1.26 1.28 2.75; In -1.21 1.36 -2.80; O -1.74 -2.75 -0.78", "imaginary_wavenumber_cm⁻¹": 100}, "end": {"hydrogen_is": "H on metal", "hydrogen": [{"nearest_O_Å": 2.499, "its_metals": "Zn at 1.74 Å (3 O), In at 1.80 Å (4 O)", "Bader_charge_e": -0.4}]}, "end_over_the_start_eV": {"r²SCAN": 0.85, "HSE06": 0.74, "DD-PBE0": 0.75, "HISS": 0.7}, "barrier_eV": {"r²SCAN": 1.38, "HSE06": 1.25, "DD-PBE0": 1.26, "HISS": 1.24, "HSE06, relaxed": 1.25}, "barrier's_range_across_methods": {"eV": 0.14, "percent_of_their_mean": 11}, "zero-point_change_eV": 0.05, "rates": {"100 °C": {"prefactor_THz": 2.0, "log10_of_the_rate_per_second": {"r²SCAN": -6.4, "HSE06": -4.6, "DD-PBE0": -4.8, "HISS": -4.5, "HSE06, relaxed": -4.6}, "range_in_decades": 1.9, "H's_rate_over_D's": 0.8}, "250 °C": {"prefactor_THz": 3.1, "log10_of_the_rate_per_second": {"r²SCAN": -0.8, "HSE06": 0.4, "DD-PBE0": 0.3, "HISS": 0.5, "HSE06, relaxed": 0.4}, "range_in_decades": 1.3, "H's_rate_over_D's": 0.8}, "400 °C": {"prefactor_THz": 3.9, "log10_of_the_rate_per_second": {"r²SCAN": 2.2, "HSE06": 3.2, "DD-PBE0": 3.1, "HISS": 3.3, "HSE06, relaxed": 3.2}, "range_in_decades": 1.0, "H's_rate_over_D's": 0.9}}, "notes": ["At the end, relaxing in HSE06 led to another structure, with a move of 0.5 Å, so that has no value."]}]}], "note_on_the_runs": "A run of rough relaxations has up to four, with the time of all and the steps of the longest.", "run_times": ["rough r²SCAN relaxations of a search, in our DFT code, 12 runs (156 atoms): 257 to 1,308 s each on 4 vCPUs (AMD EPYC, AMD EPYC 9755, Intel Xeon).", "rough r²SCAN bands, with their saddles and descents, in our DFT code, 61 runs (156 atoms): 153 to 9,301 s each on 4 vCPUs (AMD EPYC, AMD EPYC 9755, Intel Xeon).", "r²SCAN saddle search and single point, in our DFT code, 6 runs (156 atoms): 278 to 897 s each on 8 vCPUs (AMD EPYC, Intel Xeon).", "single points in HSE06, DD-PBE0, HISS, with the search for lower states, in our DFT code, 10 runs (156 atoms): 42 to 97 s each on one H100.", "r²SCAN relaxation and single point, in our DFT code, 5 runs (156 atoms): 198 to 885 s each on 8 vCPUs (AMD EPYC, AMD EPYC 9755, Intel Xeon).", "HSE06 relaxation and single point, in our DFT code, 5 runs (156 atoms): 23 to 31 s each on one H100.", "the whole cell's rough r²SCAN force constants, by finite differences, in our DFT code, 10 runs (156 atoms): 158 to 197 s each on one H100.", "HSE06 saddle search and single point, in our DFT code, 4 runs (156 atoms): 34 to 54 s each on one H100.", "single points in r²SCAN, HSE06, DD-PBE0, HISS, with the search for lower states, in our DFT code, 6 runs (156 atoms): 46 to 64 s each on one H100."]}